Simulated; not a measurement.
{"formula": "CaFe2(PO4)2(OH)", "space_group": "Pbam", "property": "altermagnetism and spin splitting", "method": {"name": "r²SCAN+U (U = 2.5 eV on Fe)", "program": "dft", "known_error": "Its classing of a given order agreed with a second analysis for all 137 antiferromagnets in our tests, so it is as sure as the calculated order and structure."}, "notes": ["These values belong to the calculated collinear order, which may well not be the real one, and another order would have others.", "The remaining notes are on the crystal's structure and ground state.", "In our tests on oxides, the gap in r²SCAN with a U missed measured ones by 0.5 eV on average, and was about as often too wide as too narrow.", "r²SCAN+U can choose the wrong magnetic order, or give one to a crystal that really has none."], "values": {"is_altermagnet": false, "largest_spin_moment_within_a_sphere_μB": 3.99, "best_other_order_less_best_altermagnet_meV_per_magnetic_atom": -4.0}, "structure": {"cell": {"a": 9.552, "b": 10.821, "c": 6.421}, "sites": [["Ca", "4g", 0.0768, 0.2645, 0], ["Fe", "4e", 0, 0, 0.2624], ["Fe", "4h", 0.1608, 0.4447, 0.5], ["H", "4h", 0.1758, 0.118, 0.5], ["P", "4g", 0.2048, 0.5222, 0], ["P", "4h", 0.0877, 0.7554, 0.5], ["O", "4g", 0.1322, 0.0349, 0], ["O", "4g", 0.1475, 0.6517, 0], ["O", "4h", 0.0502, 0.615, 0.5], ["O", "4h", 0.1606, 0.0285, 0.5], ["O", "4h", 0.2524, 0.2736, 0.5], ["O", "8i", 0.0229, 0.8139, 0.3041], ["O", "8i", 0.1584, 0.4411, 0.1873]], "relaxed_in": "r²SCAN+U (U = 2.5 eV on Fe)", "starting_structure": "a measured one from the Crystallography Open Database"}, "ground_state": {"method": "r²SCAN+U", "program": "dft", "energy_above_hull_meV_per_atom": 0, "magnetic_order": "antiferromagnetic"}, "notes_on_the_results": {"notes": ["In the calculated order, spins are parallel out to 3.05 Å, and opposed in all of the Fe2–Fe2 pairs at 3.30 Å and in all of the Fe1–Fe1 pairs at 3.37 Å. An element's sites are numbered as they come in the structure. The real crystal's pattern can be another.", "It isn't an altermagnet, since a translation takes one spin's atoms to the other's, which makes the two spins' bands the same at every k-point. Of the orders that were searched, the best altermagnet lies 4 meV per Fe higher. That compares the best order of each sort on the structure and k-points of the search's rougher runs, and so leaves out what each gains by relaxing."]}}